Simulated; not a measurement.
{"formula": "Nb5Mo4Ni", "space_group": "P4/mmm", "property": "relaxed structure and formation energy", "method": {"name": "r²SCAN", "program": "dft", "known_error": "On magnetic metals in our tests, it missed measured formation enthalpies by 0.08 eV per atom and volumes by 2% on average. Its competing phases and elements may have used any of our builds. Put on one zero, their energies agreed within 0.13 meV per atom in nine of ten, but about one magnetic run in fifty ended in another state."}, "notes": ["A learned potential took the relaxation's first steps, and DFT finished it. No distortion of lower symmetry was looked for, except any that an order of spins or orbitals brings, so the crystal may be unstable against one.", "The hull is built from a list of measured and predicted phases of these elements, in the same method. Most of those were relaxed by a learned potential and then loosely by DFT, which in a few left the potential's cell as it was.", "In our tests the cohesive energies of 22 transition metals missed by 0.4 eV per atom on average, and a compound carries its elements' errors in proportion.", "The states at the Fermi level are averaged over about 0.1 eV.", "A label such as Nb1 counts that element's sites, in the structure's order.", "The formation energy is relative to bcc Nb, bcc Mo and ferromagnetic fcc Ni.", "Our list of phases has no other structure of this formula, so none was compared.", "r²SCAN can give a metal moments that are too large, or that the real one lacks, and can choose the wrong order."], "structure": {"cell": {"a": 3.221, "c": 15.699}, "sites": [["Nb", "1a", 0, 0, 0], ["Nb", "2g", 0, 0, 0.2053], ["Nb", "2g", 0, 0, 0.4057], ["Mo", "2h", 0.5, 0.5, 0.1022], ["Mo", "2h", 0.5, 0.5, 0.3082], ["Ni", "1d", 0.5, 0.5, 0.5]], "relaxed_in": "r²SCAN", "before_relaxation": {"source": "a calculated one from the Alexandria database", "space_group": "P4/mmm", "cell": {"a": 3.241, "c": 15.779}, "sites": [["Nb", "1a", 0, 0, 0], ["Nb", "2g", 0, 0, 0.2055], ["Nb", "2g", 0, 0, 0.406], ["Mo", "2h", 0.5, 0.5, 0.1021], ["Mo", "2h", 0.5, 0.5, 0.3082], ["Ni", "1d", 0.5, 0.5, 0.5]]}}, "values": {"formation_energy_eV_per_atom": -0.1, "energy_above_hull_meV_per_atom": 48, "cohesive_energy_eV_per_atom": 6.03, "band_gap_eV": 0.0, "states_at_fermi_level_per_eV_per_atom": 0.74, "unenhanced_sommerfeld_coefficient_mJ_per_K2_per_mol_of_atoms": 1.75, "density_g_per_cm3": 9.25, "volume_Å3_per_atom": 16.28, "magnetic_order": "antiferromagnetic", "kind_of_order_is_decided_in_this_method": true, "net_moment_μB_per_formula_unit": 0.0, "dimensions_of_bonding": 3, "is_polar": false, "nearest_neighbours_Å": {"Nb–Ni": 2.72, "Nb–Mo": 2.74}, "neighbours": {"Nb1": "8 Mo at 2.79 Å and 6 Nb at 3.22 Å", "Nb2": "8 Mo at 2.79 Å and 6 Nb (1 at 3.15 and 5 at 3.22 Å)", "Nb3": "4 Ni at 2.72 Å, 4 Mo at 2.74 Å and 6 Nb (1 at 2.96, 1 at 3.15 and 4 at 3.22 Å)", "Mo1": "8 Nb at 2.79 Å and 6 Mo (1 at 3.21, 4 at 3.22 and 1 at 3.23 Å)", "Mo2": "8 Nb (4 at 2.74 and 4 at 2.79 Å), 1 Ni at 3.01 Å and 5 Mo (4 at 3.22 and 1 at 3.23 Å)", "Ni": "8 Nb at 2.72 Å and 2 Mo at 3.01 Å"}, "shortest_distances_of_other_pairs_Å": {"Ni–Ni": 3.22}, "lowest_mixture_of_other_formulas": [{"formula": "NbMo", "space_group": "Pm-3m", "share_of_atoms": 0.8, "formation_energy_eV_per_atom": -0.13, "structure_is_from": "OQMD"}, {"formula": "Nb7Ni6", "space_group": "R-3m", "share_of_atoms": 0.173, "formation_energy_eV_per_atom": -0.21, "structure_is_from": "the Materials Project"}, {"formula": "NbNi3", "space_group": "Pmmn", "share_of_atoms": 0.027, "formation_energy_eV_per_atom": -0.281, "structure_is_from": "the Materials Project"}], "energy_above_that_mixture_meV_per_atom": 48}, "run_times": {"relaxation_and_ground_state": ["The learned potential PET-OMat, first guess at the structure, which DFT may not use (10 atoms): 11 s on 4 vCPUs (AMD EPYC).", "r²SCAN single point, 6 runs (10 atoms): from 13 s (256 k-points, light settings) to 38 s (512 k-points, spin-polarised) on 4 vCPUs (AMD EPYC), summing to 2.4 min.", "r²SCAN single point, 11 runs (20 atoms, spin-polarised): from 14 s to 40 s (both of those: 128 k-points, light settings) on 16 vCPUs, summing to 4.5 min.", "r²SCAN relaxation, 3 runs (spin-polarised): from 16 s (10 atoms, 256 k-points, 5 steps) to 51 s (20 atoms, 256 k-points, 5 steps) on 16 vCPUs (AMD EPYC), summing to 83 s.", "r²SCAN single point with band energies (20 atoms, 256 k-points, bands at 91 k-points, spin-polarised): 43 s on 16 vCPUs (AMD EPYC).", "Together these used 1.9 vCPU-hours."]}}